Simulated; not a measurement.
{"formula": "SrCu4Zn8", "space_group": "I4/mmm", "property": "Bader charges", "method": {"name": "r²SCAN, with Bader's analysis of the density", "program": "our DFT code", "known_error": "In our tests on over 100 crystals, our DFT code's and VASP's mean charges of an element differed by 0.01 e in the median, and by about 0.3 e at most, in perchlorates, where our DFT code's match a calculation with all the electrons."}, "notes": ["Sites are numbered by element in the order of the structure's list, and are given only where an element's atoms differ by 0.05 e or more.", "A Bader charge is not an oxidation state: in a salt it's usually smaller, and in an alloy it also counts how the atoms share the space.", "Our own script averages the atoms' charges, and gives any maximum of the density on a bond between two like atoms of a non-metal or metalloid to those atoms.", "Electrons between the atoms, as in an electride, count as an atom's unless the density has a maximum there."], "values": {"mean_charges_e": {"Sr": 1.32, "Cu": -0.29, "Zn": -0.02}, "charges_of_unlike_sites_e": {"Zn1": 0.01, "Zn2": -0.05}, "mean_basin_volumes_Å3": {"Sr": 17.1, "Cu": 14.1, "Zn": 15.0}}, "structure": {"cell": {"a": 8.876, "c": 4.91}, "sites": [["Sr", "2a", 0, 0, 0], ["Cu", "8f", 0.25, 0.25, 0.25], ["Zn", "8i", 0.3528, 0, 0], ["Zn", "8j", 0.2681, 0.5, 0]], "relaxed_in": "r²SCAN", "starting_structure": "a calculated one from the Alexandria database"}, "ground_state": {"method": "r²SCAN", "program": "our DFT code", "energy_above_hull_meV_per_atom": 50, "magnetic_order": "none"}, "run_times": {"this_property": ["Our DFT code, r²SCAN single point with Bader charges (13 atoms, 500 k-points): 41 s on 4 vCPUs (AMD EPYC)."]}}